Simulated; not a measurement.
{"formula": "Ag3Ni3PdO8", "space_group": "C2/m", "property": "plasma frequency and Fermi velocity", "method": {"name": "r²SCAN+U (U = 2.4 eV on Ni)", "program": "The DFT code and BoltzTraP2 26.3.1", "known_error": "In our tests on 28 metals, its plasma frequencies missed the measured ones by 13% in the median and were mostly too high, most of all in the magnets Fe and FeSn, at 1.7 and 2.6 times the measured."}, "notes": ["BoltzTraP2 interpolated the bands from 323 irreducible k-points. The sums over the Fermi surface are at 300 K, without spin–orbit coupling. The plasma frequency is Drude's, unscreened. All electrons are taken to have one mean free path λ, which isn't calculated. Correlations that make electrons heavier are left out.", "These figures depend on the U, and this method can leave a real Mott insulator metallic.", "These are the figures of the magnetic order that is given, and can change much with that order.", "The remaining notes are on the crystal's structure and ground state.", "r²SCAN+U can choose the wrong magnetic order, or give one to a crystal that really has none."], "caution": "The crystal's structure or ground state is in some doubt; see the notes after the results.", "structure": {"cell": {"a": 10.426, "b": 5.776, "c": 7.438, "beta": 124.23}, "sites": [["Ag", "2a", 0, 0, 0], ["Ag", "4e", 0.25, 0.25, 0], ["Ni", "2c", 0, 0, 0.5], ["Ni", "4f", 0.25, 0.25, 0.5], ["Pd", "2d", 0, 0.5, 0.5], ["O", "4i", 0.1106, 0, 0.3386], ["O", "4i", 0.3924, 0, 0.652], ["O", "8j", 0.1454, 0.2417, 0.6701]], "relaxed_in": "r²SCAN+U (U = 2.4 eV on Ni)", "starting_structure": "a calculated one from the Alexandria database"}, "values": {"plasma_frequency_eV": 1.45, "rms_fermi_velocity_1e5_m_per_s": 2.56, "resistivity_times_mean_free_path_1e-16_ohm_m2": 65.4, "lowest_plasma_frequency_eV": 1.18, "highest_plasma_frequency_eV": 1.63, "resistivity_times_mean_free_path_along_best_axis_1e-16_ohm_m2": 50.7, "resistivity_times_mean_free_path_along_worst_axis_1e-16_ohm_m2": 97.5, "spin_polarisation_of_current_percent": -45}, "ground_state": {"method": "r²SCAN+U", "program": "dft", "energy_above_hull_meV_per_atom": 36, "magnetic_order": "ferrimagnetic", "kind_of_order_is_decided_in_this_method": false}, "notes_on_the_results": {"notes": ["The plasma frequency is 1.63 eV along b, 1.51 at 13° from a and 1.18 at 13° from the normal to the ab plane, with a root mean square of 1.45.", "The resistivity times λ is 50.7 × 10⁻¹⁶ Ω m² along b, 63.0 at 5° from the normal to the bc plane and 97.5 at 5° from c, with a harmonic mean of 65.4.", "The mean plasma frequency is 0.76 eV for the majority spin and 1.24 eV for the minority spin, which add in squares. In these sums the two spins have 0.03 and 0.12 states per eV and atom, with root-mean-square velocities of 2.97 and 2.44 × 10⁵ m/s. With one relaxation time, the current's spin polarisation is 45%, in favour of the minority spin.", "The remaining notes are on the crystal's structure and ground state.", "The magnetic order is undecided, since the lowest states are too close to rank with confidence.", "The crystal comes out as a metal with its U, which suits insulators: a U favours moments, and an order of charges or orbitals that would open a gap can be missed."]}, "run_times": {"this_property": ["r²SCAN+U single point with band energies, 3 runs (15 atoms, 576 k-points, spin-polarised): from 47 s (bands at 116 k-points) to 72 s (bands at 320 k-points) on 16 vCPUs (AMD EPYC), summing to 3.0 min.", "BoltzTraP2, band interpolation and Boltzmann transport, 2 runs (15 atoms, 7 bands): 3 s (116 irreducible k-points) and 4 s (323 irreducible k-points) on 4 vCPUs (AMD EPYC).", "Together these used 49 vCPU-minutes."]}}